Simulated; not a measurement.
{"formula": "Au8ZnIn2", "space_group": "Immm", "property": "Mössbauer parameters", "of": {"nucleus": "197Au"}, "method": {"name": "r²SCAN", "program": "dft", "known_error": "Those of linear gold(I) were 11 to 38% too small, and those of square-planar gold(III) up to 1.9 mm/s off, most of all where the measured one is near zero."}, "notes": ["Spin–orbit coupling is left out, which can move the gradients at and beside Au and In. In our tests it moved some heavy elements' by next to nothing, and Bi's in Bi₂Se₃ by over half.", "Where the asymmetry is near 1, the signs and Vzz's axis say little."], "caution": "Some of these results are doubtful; see the notes after them.", "structure": {"cell": {"a": 4.317, "b": 7.479, "c": 12.824}, "sites": [["Au", "4g", 0, 0.2196, 0], ["Au", "4i", 0, 0, 0.1907], ["Au", "8l", 0, 0.2526, 0.3537], ["Zn", "2b", 0, 0.5, 0.5], ["In", "4j", 0.5, 0, 0.3497]], "relaxed_in": "r²SCAN", "starting_structure": "a calculated one from the Alexandria database"}, "values": {"sites": {"Au1": {"isomer_shift_mm_per_s": null, "quadrupole_splitting_mm_per_s": 1.43, "Vzz_1e21_V_per_m2": 13.3, "asymmetry": 0.25, "Vzz_axis": "along b"}, "Au2": {"isomer_shift_mm_per_s": null, "quadrupole_splitting_mm_per_s": 0.56, "Vzz_1e21_V_per_m2": 4.7, "asymmetry": 0.87, "Vzz_axis": "along a"}, "Au3": {"isomer_shift_mm_per_s": null, "quadrupole_splitting_mm_per_s": 1.2, "Vzz_1e21_V_per_m2": 11.3, "asymmetry": 0.14, "Vzz_axis": "at 85° to its shortest bond (to Zn)"}}}, "ground_state": {"method": "r²SCAN", "program": "dft", "energy_above_hull_meV_per_atom": 16, "magnetic_order": "none"}, "notes_on_the_results": {"notes": ["The parameters are for atoms at rest. Velocities are for the γ ray of 77.3 keV. The splitting has the sign of eQVzz, for the ground level's tabulated quadrupole moment Q of +547 mb (Stone, IAEA, INDC(NDS)-0833, 2021). A site's number counts its element's sites in the structure's order.", "At Au1 the isomer shift comes out as +1.20 mm/s.", "At Au1, a coarser mesh of k-points changes the quadrupole splitting by 0.08 mm/s.", "At Au2 the isomer shift comes out as +0.34 mm/s.", "At Au2, a coarser mesh of k-points changes the quadrupole splitting by 0.06 mm/s.", "At Au3 the isomer shift comes out as +1.22 mm/s.", "By Löwdin's projections in the DFT code, Au1's d orbitals hold 9.73 electrons, and dxy + dx²−y² − (dxz + dyz)/2 − dz² is 0.00, with z along the axis of Vzz; Au2's d orbitals hold 9.74 electrons, and dxy + dx²−y² − (dxz + dyz)/2 − dz² is 0.00, with z along the axis of Vzz; Au3's d orbitals hold 9.74 electrons, and dxy + dx²−y² − (dxz + dyz)/2 − dz² is −0.03, with z along the axis of Vzz. These counts move charge from anions to cations, so they compare only between sites with like neighbours, and to about 0.03 electron. A positive imbalance makes Vzz more positive, but uneven p orbitals, which aren't counted, often outweigh it.", "The isomer shift is against a source in Pt, from the density at the nucleus by a straight line that is fitted to the measured shifts of 12 sites. It misses those by nearly a fifth of their range, so the shift isn't given as a value.", "The remaining notes are on the crystal's structure and ground state.", "The crystal's relaxation moved far from the starting structure."]}, "run_times": {"this_property": ["r²SCAN single point with electric field gradients (11 atoms, 960 k-points): 2.0 min on 4 vCPUs (Intel Xeon).", "r²SCAN single point with electric field gradients on a coarser k-mesh as a check (11 atoms, 480 k-points): 62 s on 4 vCPUs (Intel Xeon).", "r²SCAN single point (11 atoms, 432 k-points): 42 s on 4 vCPUs (AMD EPYC).", "Together these used 15 vCPU-minutes."]}}